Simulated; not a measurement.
{"series": "Permittivity and gap: perovskite CaTiO₃ with 6 M for Ca and 6 Zr for Ti in 8 formula units, with its cations in a quasi-random order, stress-free", "what_changes": "M", "about": "These values are gathered from the members' own records, and the series may have further members that aren't given here. A pair of members is compared in the methods that have both. The methods disagree on it if two put it in opposite orders, each by more than any stated margin, and it's otherwise too close to tell if one is within that margin. Signs are counted likewise. A percentage is null where the mean size is within the margin. Agreement between methods doesn't show that they're right.", "quantities": [{"quantity": "1000 over the mean static permittivity", "methods_and_checks": ["DFT in VASP at 0 K, in small ordered cells, from structures that the learned potential PET-MAD proposed. Each functional has its own relaxations. A ferroelectric cell's permittivity is that of one frozen domain. So a dopant or strain that makes it more polar can lower it here, and yet raise it at room temperature, by bringing the Curie point nearer. No such permittivity has a check against measurements. Of the checks against measurements that bear on such cells, r²SCAN+rVV10 passed 2 and missed 1, as the members' records say. It missed the check of changes with doping and alloying. A doped cell is one arrangement in one shape of cell, either of which can decide the sign of a change. Undoped CaTiO₃'s permittivity in r²SCAN+rVV10 is about 290 to 590 along its axes, against a measured 170 at room temperature (quoted by Železný and others)."], "members": [{"member": "Ba", "note": "As the cell repeats, its remaining Ca and Ti atoms form endless rows of sites under 4 Å apart. Its own record lists a doubt."}, {"member": "Sr", "note": "As the cell repeats, its remaining Ca and Ti atoms form endless rows of sites under 4 Å apart. Its own record lists a doubt."}]}, {"quantity": "the permittivity between fields of ±1 MV/cm along the most polarisable axis", "methods_and_checks": ["DFT in VASP at 0 K, in small ordered cells, from structures that the learned potential PET-MAD proposed. Each functional has its own relaxations. For such cells it has no check against measurements. A doped cell is one arrangement in one shape of cell, either of which can decide the sign of a change."], "members": [{"member": "Ba", "note": "As the cell repeats, its remaining Ca and Ti atoms form endless rows of sites under 4 Å apart. Its own record lists a doubt."}, {"member": "Sr", "note": "As the cell repeats, its remaining Ca and Ti atoms form endless rows of sites under 4 Å apart. Its own record lists a doubt."}]}, {"quantity": "the gap, in eV", "methods_and_checks": ["DFT in VASP at 0 K, in small ordered cells, from structures that the learned potential PET-MAD proposed. Each functional has its own relaxations, but for the hybrids and any G₀W₀, which are on the r²SCAN+rVV10 structures. Of the checks against measurements that bear on such cells, HSE06 passed 1 and missed none, as the members' records say. A doped cell is one arrangement in one shape of cell, either of which can decide the sign of a change."], "members": [{"member": "Ba", "note": "As the cell repeats, its remaining Ca and Ti atoms form endless rows of sites under 4 Å apart. Its own record lists a doubt.", "r²SCAN+rVV10": 3.36, "PBEsol": 2.93, "LDA": 2.94, "HSE06": 4.48, "dielectric-dependent hybrid": 4.75}, {"member": "Sr", "note": "As the cell repeats, its remaining Ca and Ti atoms form endless rows of sites under 4 Å apart. Its own record lists a doubt.", "r²SCAN+rVV10": 3.53, "PBEsol": 3.11, "LDA": 3.08, "HSE06": 4.69, "dielectric-dependent hybrid": 5.01}], "agreement": {"margin": 0.02, "all methods": {"on_each_member's_sign": {"agree": 2, "disagree": 0}, "on_each_pair's_order": {"agree": 1, "disagree": 0}}, "PBEsol against r²SCAN+rVV10": {"on_each_member's_sign": {"agree": 2, "disagree": 0}, "on_each_pair's_order": {"agree": 1, "disagree": 0}, "mean_difference": -0.425, "mean_absolute_difference_as_percent_of_the_mean_size": 12.3, "mean_absolute_difference_in_changes_between_members_as_percent_of_their_mean_size": 5.9}, "LDA against r²SCAN+rVV10": {"on_each_member's_sign": {"agree": 2, "disagree": 0}, "on_each_pair's_order": {"agree": 1, "disagree": 0}, "mean_difference": -0.435, "mean_absolute_difference_as_percent_of_the_mean_size": 12.6, "mean_absolute_difference_in_changes_between_members_as_percent_of_their_mean_size": 17.6}, "HSE06 against r²SCAN+rVV10": {"on_each_member's_sign": {"agree": 2, "disagree": 0}, "on_each_pair's_order": {"agree": 1, "disagree": 0}, "mean_difference": 1.14, "mean_absolute_difference_as_percent_of_the_mean_size": 33.1, "mean_absolute_difference_in_changes_between_members_as_percent_of_their_mean_size": 23.5}, "dielectric-dependent hybrid against r²SCAN+rVV10": {"on_each_member's_sign": {"agree": 2, "disagree": 0}, "on_each_pair's_order": {"agree": 1, "disagree": 0}, "mean_difference": 1.44, "mean_absolute_difference_as_percent_of_the_mean_size": 41.7, "mean_absolute_difference_in_changes_between_members_as_percent_of_their_mean_size": 52.9}}}]}